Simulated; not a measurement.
{"title": "Dissociative adsorption, on bare W(110): MoO₂Cl₂ dissociates at its bond to Cl", "sort": "dissociative adsorption", "process": "Steps of this sort occur in chemical vapour and atomic layer deposition. These molecules and this surface are one of many combinations that were calculated for comparison, and need not be a working process.", "equation": "MoO₂Cl₂ → MoO₂Cl* + Cl*", "notation": "A star marks what is bound to the surface.", "surface": "bare W(110)", "molecules": ["MoO₂Cl₂, dichlorodioxomolybdenum"], "series": [{"series": "on several surfaces: MoO₂Cl₂ dissociates at its bond to Cl", "what_changes": "the surface", "here": "bare W(110)"}, {"series": "on bare W(110): a precursor of Mo dissociates at its bond to Cl", "what_changes": "the rest of the precursor", "here": "MoO₂Cl₂"}, {"series": "on bare W(110): MoO₂Cl₂ dissociates at its bond to L", "what_changes": "which ligand L reacts", "here": "Cl"}, {"series": "on bare W(110): MoO₂Cl₂ loses one Cl after another, the first as it arrives from the gas", "what_changes": "the number of ligands already lost", "here": 0}], "method": {"slab": "The slab was cut from the bulk crystal, with 4 atomic layers. The lowest 2 are held at the bulk's places. The cell has r²SCAN+rVV10's own lattice constants. For this record DFT relaxed all but the 32 held atoms of the slab's 64 (W₆₄), in a periodic cell of 10.95 by 10.95 Å at 109° (1.13 nm²) that is 25 Å high.", "dft": "Plane-wave PAW DFT in our DFT code, with a cutoff of 540 eV (around which the plane waves fade out), a 3×3 mesh of k-points centred on Γ, Gaussian smearing of 0.2 eV and a dipole correction. Each gas is one molecule in a box, at the same cutoff. Structures were converged on r²SCAN+rVV10's own forces, to 0.03 eV/Å unless a doubt says otherwise, by our optimiser, in which a learned potential only chooses the next point. Each energy is then a single point with a search for lower electronic states, magnetic ones included. The values in rev-vdW-DF2 and RPBE are such single points on r²SCAN+rVV10's structures, and not those methods' own minima or saddles. RPBE has no dispersion term, so can put a state that dispersion binds, as it does a large adsorbed molecule, far too high.", "search": "Paths were searched with the potential PET-MAD (PET-MAD-S 1.6, learned from r²SCAN without spin), with D3(BJ) added. From 8 choices of reacting atoms it relaxed 307 poses with the bonds half made, tried to climb from 43 of them to saddles, and drove the bonds from 20 other starts, and found 20 paths, repeats included. The choices were of these sorts: over one W atom; with the molecule's Mo brought to a W atom bonded to ten W, and its Cl to a W atom bonded to ten W; with only the ligand brought to a W atom bonded to ten W. A second learned potential made 186 further searches for saddles and relaxed 200 poses of the adsorbed gas. One of the lowest paths was then tried in DFT. A lower path, or another reaction altogether, may exist. Any barrier between the gas and the path's start wasn't searched for in DFT.", "zero_point_terms": "They are harmonic, from the vibrations of 6 atoms at and around the reacting bonds, with all the others held. Each is for r²SCAN+rVV10's own states, and needn't suit a method whose value is between others."}, "known_errors": ["This sort of step missed our check against measurements. Against 10 barriers from the gas to the dissociation of H₂, CH₄ and NH₃ on elemental metals, derived from experiments, r²SCAN+rVV10 was off by 0.34 eV on average (55% of their mean size), and too low in 9. Of 24 differences over 0.3 eV between those cases, r²SCAN+rVV10 had the right sign in 24, and was off by 0.26 eV (35%) on average. Most of the references are for a rigid face, where ours relaxes. That of H₂ on Ru is on the way in from the gas, where ours is a later saddle. No precursor was checked.", "In 97 random steps of this kind, searched with one potential, a second search with twice the tries found a path more than 0.1 eV lower, or one with no barrier, in 16, where barriers averaged 0.9 eV. Three slower ones hadn't ended, and neither search can find a mechanism that wasn't among its routes.", "On our structures, mostly of non-metals, VASP's single points repeated 133 of r²SCAN+rVV10's barriers to 0.008 eV on average (1% of their mean size), and 159 reaction energies to 0.012 eV (1%). A finer k-mesh moved such values by under 0.01 eV on average (under 1%), and by 0.17 eV at most.", "Energies are electronic ones, extrapolated to no smearing, with no zero-point, thermal or entropy terms and no spin–orbit coupling. They hold for this slab and coverage, and the slab's size wasn't varied for this case."], "doubts": ["Some of these results are doubtful; see the notes after them."], "reacting_bonds": {"site_and_mechanism": "over one W atom", "bonds_to_break": ["Mo65–Cl68"], "pairs_that_the_search_drew_together": ["Mo65–W52", "Cl68–W52"]}, "outcome": "No barrier was found along this path. DFT followed it downhill to the reacted state. It starts 0.39 eV below the reactants apart, with the gas's nearest atom 3.7 Å from one of the surface's.", "values": [{"quantity": "barrier from the path's start to its end", "definition": "No saddle was found, in r²SCAN+rVV10. The other methods didn't test that.", "eV": {"r²SCAN+rVV10": 0.0}}, {"quantity": "reaction energy", "definition": "The energy of the path's end less that of the reactants apart. It's negative where the step releases energy. The product is the minimum in which this path ends, and may not be the lowest.", "eV": {"r²SCAN+rVV10": -5.13, "rev-vdW-DF2": -4.58, "RPBE": -2.99}, "agreement": "The slab's 2 methods with dispersion agree on the sign, and span 0.55 eV, or 11% of r²SCAN+rVV10's value. RPBE, without dispersion, has the same sign as r²SCAN+rVV10.", "zero_point_term_to_add_eV": {"r²SCAN+rVV10": 0.02}}, {"quantity": "reaction energy to the lowest product found", "definition": "The same equation's energy, to the lowest product of a separate search over sites and conformers, which a learned potential proposed and DFT relaxed. No path to that product was calculated. This case's series take this value. Its route or site, before it relaxed: with the molecule's Mo brought to a W atom bonded to ten W, and its Cl to a W atom bonded to ten W. In it Mo65 is bonded to O67, O66, Cl69, W56, W51, W52 and W55; Cl68 is bonded to W53, W49 and W54.", "eV": {"r²SCAN+rVV10": -5.66, "rev-vdW-DF2": -5.06, "RPBE": -3.38}, "agreement": "The slab's 2 methods with dispersion agree on the sign, and span 0.60 eV, or 11% of r²SCAN+rVV10's value. RPBE, without dispersion, has the same sign as r²SCAN+rVV10."}], "states": {"about": "All of these are r²SCAN+rVV10's, unless a key names another method. An atom's number is its place in the cell, and a bonded neighbour is any atom within about 1.3 times the sum of the covalent radii, which at a saddle can be a mere contact. Energies count from the surface before the step, with any arriving gas far away. Where a molecule has no bound empty level, its LUMO is a state of its box. A d band's centre is taken from 10 eV below the Fermi level to 5 eV above. The dipole is the whole cell's, and is positive where its positive end is on top.", "in_order": [{"state": "the surface before the step", "is": "a minimum", "bonded_neighbours_Å": {"W52": "10 W at 2.68 to 3.16"}, "bader_charges_e": {"W52": -0.06}, "work_function_eV": 4.99, "d_band_centres_from_the_fermi_level_eV": {"W52": -0.2}, "dipole_e_Å": 0.06}, {"state": "the arriving gas", "is": "a molecule of MoO₂Cl₂", "lengths_Å": {"Mo65–Cl68": 2.25}, "bonded_neighbours_Å": {"Mo65": "O66 1.68, O67 1.68, Cl69 2.25, Cl68 2.25", "Cl68": "Mo65 2.25"}, "bader_charges_e": {"Mo65": 2.46, "Cl68": -0.48}, "homo_lumo_gap_eV": {"r²SCAN+rVV10": 4.18}}, {"state": "the path's start", "is": "no minimum, but the point from which DFT's free relaxation began, as the potential's search placed it", "energy_eV": -0.39, "lengths_Å": {"Mo65–Cl68": 2.26, "Mo65–W52": 4.71, "Cl68–W52": 3.75}}, {"state": "the path's end", "is": "a minimum", "energy_eV": -5.13, "lengths_Å": {"Mo65–Cl68": 3.54, "Mo65–W52": 2.71, "Cl68–W52": 2.66}, "bonded_neighbours_Å": {"W52": "Cl68 2.66, 10 W at 2.71 to 3.22, Mo65 2.71", "Mo65": "O67 1.83, O66 1.85, Cl69 2.29, W53 2.68, W52 2.71, W56 2.83, W49 3.38", "Cl68": "W64 2.48, W63 2.48, W52 2.66"}, "bader_charges_e": {"W52": 0.12, "Mo65": 1.44, "Cl68": -0.62, "sum over the atoms from the gas": -1.74}, "work_function_eV": 5.07, "dipole_e_Å": 0.0, "other_bonds_since_the_reactants": "W49–Mo65, W53–Mo65, W53–O66, W56–Mo65, W56–O67, W63–Cl68 and W64–Cl68 formed"}]}, "structures": {"about": "Positions in Å of the reacting groups and the atoms that hold them, with the vacuum along +z. The slab is periodic in its plane, so two bonded atoms may be printed a cell apart. The minima and saddles are r²SCAN+rVV10's.", "the path's start": "W49 3.65 5.16 12.64; W52 4.56 2.57 12.65; W53 6.39 5.16 12.65; W56 7.30 2.58 12.64; W63 2.74 0.00 12.64; W64 1.82 2.58 12.64; Mo65 5.28 3.15 17.27; O66 5.34 4.66 16.52; O67 6.79 2.44 17.07; Cl68 3.72 1.89 16.24; Cl69 4.83 3.39 19.46", "the path's end": "W49 3.65 5.16 12.67; W52 4.59 2.59 12.71; W53 6.42 5.25 12.78; W56 7.30 2.52 12.83; W63 2.76 -0.03 12.65; W64 1.77 2.62 12.67; Mo65 5.75 3.71 14.88; O66 6.60 5.35 14.73; O67 7.21 2.61 14.82; Cl68 2.97 1.55 14.55; Cl69 4.06 3.97 16.40"}, "notes_on_the_results": {"doubts": ["Off the path, the search met a minimum at -5.31 eV in r²SCAN+rVV10, in which bonds have already changed (W51–Mo65, W52–O67, W56–Mo65, W63–O67 and W64–O67 formed, and Mo65–O67 parted). So there may be an easier way, and no value counts from it."]}, "run_times": ["search for the step's paths with the learned potential PET-MAD and D3(BJ) (69 atoms): 1,604 s on 16 vCPUs (Intel Xeon).", "first guesses at the step's saddles with the learned potential PET-MAD and D3(BJ) (69 atoms): 219 s on 16 vCPUs (AMD EPYC).", "searches for saddles and their ends with a learned potential, and not DFT, 3 runs (69 atoms): 21 to 42 s each on one shared H100.", "turning groups about their bonds, with no energies: 2 s on 4 vCPUs (AMD EPYC).", "relaxations with a learned potential, and not DFT, 2 runs (69 atoms): 31 to 48 s each on one shared H100.", "checks of the proposed structures with the learned potential PET-MAD and D3(BJ), 2 runs (69 atoms): 21 to 55 s each on 8 vCPUs (AMD EPYC).", "r²SCAN+rVV10 relaxation in our DFT code, with the learned potential PET-MAD choosing the steps, 9 runs (64 to 69 atoms): 88 to 536 s each on 16 vCPUs (AMD EPYC).", "r²SCAN+rVV10 single point in our DFT code, with a search for lower electronic states, 11 runs (64 to 69 atoms): 462 to 1,173 s each on 16 vCPUs (AMD EPYC).", "r²SCAN+rVV10 relaxation of a molecule in our DFT code, with the learned potential PET-MAD choosing the steps (5 atoms): 17 s on 8 vCPUs (AMD EPYC).", "r²SCAN+rVV10 single point of a molecule in our DFT code, with a search for lower electronic states (5 atoms): 25 s on 8 vCPUs (AMD EPYC).", "r²SCAN+rVV10 search for saddles and their ends in our DFT code, with the learned potential PET-MAD choosing the steps (69 atoms): 1,852 s on 16 vCPUs (AMD EPYC).", "search for the lowest product with the learned potential PET-MAD and D3(BJ) (69 atoms): 159 s on 16 vCPUs (Intel Xeon).", "rev-vdW-DF2 single point in our DFT code, with a search for lower electronic states, 2 runs (64 to 69 atoms): 321 to 367 s each on 16 vCPUs (AMD EPYC).", "RPBE single point in our DFT code, with a search for lower electronic states, 2 runs (64 to 69 atoms): 256 to 843 s each on 16 vCPUs (AMD EPYC, Intel Xeon).", "rev-vdW-DF2 single point of a molecule in our DFT code, with a search for lower electronic states (5 atoms): 18 s on 8 vCPUs (AMD EPYC).", "RPBE single point of a molecule in our DFT code, with a search for lower electronic states (5 atoms): 9 s on 8 vCPUs (AMD EPYC).", "rev-vdW-DF2 single points on 2 structures in our DFT code, with a search for lower electronic states (69 atoms): 342 s on 32 vCPUs (AMD EPYC).", "RPBE single points on 2 structures in our DFT code, with a search for lower electronic states (69 atoms): 468 s on 32 vCPUs (AMD EPYC).", "r²SCAN+rVV10 force constants by finite differences in our DFT code, 3 runs (64 to 69 atoms): 177 to 1,802 s each on 16 vCPUs (AMD EPYC).", "r²SCAN+rVV10 force constants by finite differences in our DFT code (5 atoms): 70 s on 8 vCPUs (AMD EPYC)."]}